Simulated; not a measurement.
{"formula": "La2Pt4Zn3Sn", "space_group": "P-4m2", "property": "Mössbauer parameters", "of": {"nucleus": "119Sn"}, "method": {"name": "r²SCAN", "program": "dft", "known_error": "In our tests its isomer shifts missed 27 measured ones by 0.12 mm/s on average, and its splittings were typically a quarter off, and too large for tin(II)."}, "notes": ["The parameters are for atoms at rest. Velocities are for the γ ray of 23.87 keV. The splitting has the sign of eQVzz, for the excited level's tabulated quadrupole moment Q of −132 mb (Stone, IAEA, INDC(NDS)-0833, 2021).", "The isomer shift is against CaSnO₃ or SnO₂, from the density at the nucleus by a straight line that is fitted to the measured shifts of 27 sites. How well it ranks similar crystals hasn't been tested.", "Spin–orbit coupling is left out, which can move the gradients at and beside Pt and Sn. In our tests it moved some heavy elements' by next to nothing, and Bi's in Bi₂Se₃ by over half."], "values": {"sites": {"Sn": {"isomer_shift_mm_per_s": 1.65, "quadrupole_splitting_mm_per_s": 0.36, "Vzz_1e21_V_per_m2": -4.36, "asymmetry": 0, "Vzz_axis": "along c"}}}, "structure": {"cell": {"a": 4.361, "c": 10.561}, "sites": [["La", "2g", 0, 0.5, 0.2372], ["Pt", "1a", 0, 0, 0], ["Pt", "1b", 0.5, 0.5, 0], ["Pt", "2g", 0, 0.5, 0.642], ["Zn", "1c", 0.5, 0.5, 0.5], ["Zn", "2g", 0, 0.5, 0.8765], ["Sn", "1d", 0, 0, 0.5]], "relaxed_in": "r²SCAN", "starting_structure": "a calculated one from the Alexandria database"}, "ground_state": {"method": "r²SCAN", "program": "dft", "energy_above_hull_meV_per_atom": 46, "magnetic_order": "none"}, "notes_on_the_results": {"notes": ["By Löwdin's projections, Sn's valence shell holds 1.48 s and 3.12 p electrons, of which the p orbital along the axis of Vzz holds 1.00 electrons, and the two across it 1.06 each on average. These counts move charge from anions to cations, so they compare only between sites with like neighbours, and to about 0.03 electron. In our tests an imbalance of under 0.2 electron followed the gradient poorly. In a few test crystals an s electron was worth about +3.6 mm/s of shift, and a p electron −0.4."]}, "run_times": {"this_property": ["r²SCAN single point with electric field gradients, 2 runs (10 atoms): 17 s (968 k-points) and 30 s (1,960 k-points) on 16 vCPUs (AMD EPYC).", "r²SCAN single point (10 atoms, 432 k-points): 42 s on 4 vCPUs (AMD EPYC).", "Together these used 15 vCPU-minutes."]}}